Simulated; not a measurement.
{"formula": "KAg2Br4", "space_group": "C2/c", "property": "relaxed structure and formation energy", "method": {"name": "r²SCAN+rVV10", "program": "dft"}, "notes": ["The hull is built from a list of measured and predicted phases of these elements, in the same method. Most of those were relaxed by a learned potential and then loosely by DFT, which in a few left the potential's cell as it was.", "In our tests the cohesive energies of 22 transition metals missed by 0.4 eV per atom on average, and a compound carries its elements' errors in proportion.", "The states at the Fermi level are averaged over about 0.1 eV.", "A label such as Ag1 counts that element's sites, in the structure's order.", "The formation energy is relative to bcc K, fcc Ag and solid Br₂.", "Without a U, r²SCAN+rVV10 can turn an insulating oxide or halide with moments into a metal.", "r²SCAN+rVV10 can give a metal moments that are too large, or that the real one lacks, and can choose the wrong order."], "caution": "Some of these results are doubtful; see the notes after them.", "structure": {"cell": {"a": 10.164, "b": 10.729, "c": 8.28, "beta": 114.18}, "sites": [["K", "4e", 0, 0.4779, 0.25], ["Ag", "4a", 0, 0, 0], ["Ag", "4c", 0.25, 0.25, 0], ["Br", "8f", 0.0124, 0.2548, 0.5199], ["Br", "8f", 0.2184, 0.0158, 0.8844]], "relaxed_in": "r²SCAN+rVV10", "before_relaxation": {"source": "a calculated one from the Alexandria database", "space_group": "C2/c", "cell": {"a": 10.673, "b": 10.62, "c": 9.027, "beta": 113.32}, "sites": [["K", "4e", 0, 0.4693, 0.25], ["Ag", "4a", 0, 0, 0], ["Ag", "4c", 0.25, 0.25, 0], ["Br", "8f", 0.0054, 0.2576, 0.5227], ["Br", "8f", 0.2192, 0.0068, 0.9199]]}}, "values": {"formation_energy_eV_per_atom": -0.78, "energy_above_hull_meV_per_atom": 68, "cohesive_energy_eV_per_atom": 2.66, "band_gap_eV": 0.0, "states_at_fermi_level_per_eV_per_atom": 0.68, "unenhanced_sommerfeld_coefficient_mJ_per_K2_per_mol_of_atoms": 1.6, "density_g_per_cm3": 4.63, "volume_Å3_per_atom": 29.42, "magnetic_order": "antiferromagnetic", "kind_of_order_is_decided_in_this_method": false, "net_moment_μB_per_formula_unit": 0.0, "dimensions_of_bonding": 3, "is_polar": false, "nearest_neighbours_Å": {"Ag–Br": 2.6, "K–Br": 3.23}, "neighbours": {"K": "8 Br (2 at 3.23, 2 at 3.24 and 4 at 3.47 Å) [KBr₈ cube]", "Ag1": "6 Br (2 at 2.74, 2 at 2.76 and 2 at 3.05 Å) [AgBr₆ octahedron, uneven bonds, angles 83 to 97°]", "Ag2": "4 Br (2 at 2.60 and 2 at 2.66 Å) [AgBr₄ square]", "Br1": "2 Ag at 2.60 and 2.74 Å (87° apart) and 2 K at 3.24 and 3.47 Å", "Br2": "3 Ag (1 at 2.66, 1 at 2.76 and 1 at 3.05 Å) and 2 K at 3.23 and 3.47 Å"}, "shortest_distances_of_other_pairs_Å": {"Ag–Ag": 3.69, "K–Ag": 3.87}, "lowest_mixture_of_other_formulas": [{"formula": "KAgBr3", "space_group": "Pnma", "share_of_atoms": 0.536, "formation_energy_eV_per_atom": -1.013, "structure_is_from": "Alexandria"}, {"formula": "KAg5Br7", "space_group": "Cmcm", "share_of_atoms": 0.464, "formation_energy_eV_per_atom": -0.658, "structure_is_from": "Alexandria"}], "energy_above_that_mixture_meV_per_atom": 68}, "notes_on_the_results": {"notes": ["DFT reaches this structure both by itself and after a learned potential has taken the relaxation's first steps. No distortion of lower symmetry was looked for, except any that an order of spins or orbitals brings, so the crystal may be unstable against one.", "Through its 6 Br, Ag1 shares edges with 4 Ag, and corners with 2 Ag (Ag–Br–Ag 111°). Through its 4 Br, Ag2 shares edges with 2 Ag, and corners with 2 Ag (Ag–Br–Ag 111°). That count leaves out K.", "No other structure of this formula was found to lie lower.", "The magnetic order is undecided, since the lowest states are too close to rank with confidence."], "on_the_method": {"known_error": "On compounds with a large volume per atom in our tests, it missed measured formation enthalpies by 0.06 eV per atom and volumes by 1.7% on average. Its competing phases and elements may have used any of our builds. Put on one zero, their energies agreed within 0.13 meV per atom in nine of ten, but about one magnetic run in fifty ended in another state."}}, "run_times": {"relaxation_and_ground_state": ["The learned potential PET-MAD, first guess at the structure, which DFT may not use (14 atoms): 11 s on 4 vCPUs (AMD EPYC).", "r²SCAN+rVV10 single point, 2 runs (14 atoms): 32 s (3×3×3 k-mesh, spin-polarised) and 39 s (45 k-points, light settings) on 4 vCPUs (Intel Xeon).", "r²SCAN+rVV10 single point, 20 runs (spin-polarised): from 5 s (14 atoms, 45 k-points, light settings) to 71 s (28 atoms, 120 k-points) on 16 vCPUs, summing to 6.4 min.", "r²SCAN+rVV10 relaxation, 3 runs (14 atoms, spin-polarised): from 30 s (45 k-points, 2 steps) to 43 s (36 k-points, 6 steps) on 16 vCPUs (Intel Xeon), summing to 1.9 min.", "r²SCAN+rVV10 single point with band energies (28 atoms, 120 k-points, bands at 122 k-points, spin-polarised): 4.8 min on 16 vCPUs (Intel Xeon).", "Together these used 3.6 vCPU-hours."]}}